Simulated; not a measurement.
{"formula": "LiWP2O7", "space_group": "P2_1", "property": "relaxed structure and formation energy", "method": {"name": "r²SCAN+U (U = 3 eV on W)", "program": "dft", "known_error": "On oxides and halides with a U in our tests, it missed measured formation enthalpies by 0.03 eV per atom and volumes by 1% on average. Its competing phases and elements may have used any of our builds. Put on one zero, their energies agreed within 0.13 meV per atom in nine of ten, but about one magnetic run in fifty ended in another state."}, "notes": ["The values with spin–orbit coupling rest on a further run, with no atom moved and the spins started along c. All the others leave it out.", "The hull is built from a list of measured and predicted phases of these elements, in the same method. Most of those were relaxed by a learned potential and then loosely by DFT, which in a few left the potential's cell as it was.", "The energies of the metals with a U, and of O₂, F₂ and Cl₂, each have a shift that is fitted to measured formation enthalpies.", "A label such as P1 counts that element's sites, in the structure's order.", "The formation energy is relative to bcc Li, W's fitted energy, black P (measured enthalpies usually start from red P or else from white P, which lies higher) and O₂'s fitted energy.", "The formation energy isn't corrected for spin–orbit coupling.", "The gap in r²SCAN+U may be too narrow, but a U on Mo or W can also open a gap in a crystal that is really a metal.", "The magnetic orders were compared without spin–orbit coupling, which is strong on W, and can change which is lowest.", "r²SCAN+U can choose the wrong magnetic order, or give one to a crystal that really has none."], "caution": "Some of these results are doubtful; see the notes after them.", "structure": {"cell": {"a": 4.905, "b": 8.5, "c": 7.057, "beta": 108.72}, "sites": [["Li", "2a", 0.1862, 0, 0.1676], ["W", "2a", 0.2094, 0.3543, 0.2246], ["P", "2a", 0.2096, 0.0683, 0.5798], ["P", "2a", 0.4045, 0.6766, 0.0346], ["O", "2a", 0.0544, 0.5382, 0.3607], ["O", "2a", 0.1389, 0.1505, 0.3787], ["O", "2a", 0.2093, 0.8204, 0.9956], ["O", "2a", 0.2353, 0.5235, 0.01], ["O", "2a", 0.3832, 0.9202, 0.5816], ["O", "2a", 0.3929, 0.1733, 0.0892], ["O", "2a", 0.4074, 0.1947, 0.7356]], "relaxed_in": "r²SCAN+U (U = 3 eV on W)", "before_relaxation": {"source": "a calculated one from the Alexandria database", "space_group": "P2_1", "cell": {"a": 5.007, "b": 8.666, "c": 7.137, "beta": 108.46}, "sites": [["Li", "2a", 0.1915, 0, 0.1683], ["W", "2a", 0.2075, 0.3535, 0.2238], ["P", "2a", 0.2188, 0.0667, 0.5804], ["P", "2a", 0.4008, 0.6753, 0.0349], ["O", "2a", 0.0386, 0.5333, 0.3581], ["O", "2a", 0.1446, 0.1503, 0.3815], ["O", "2a", 0.2069, 0.8171, 0.999], ["O", "2a", 0.2339, 0.5236, 0.0081], ["O", "2a", 0.3932, 0.9226, 0.5767], ["O", "2a", 0.3995, 0.1747, 0.0894], ["O", "2a", 0.4134, 0.1919, 0.7362]]}}, "values": {"formation_energy_eV_per_atom": -2.36, "energy_above_hull_meV_per_atom": 6, "band_gap_eV": 3.76, "gap_is_direct": false, "least_direct_gap_eV": 3.81, "density_g_per_cm3": 4.35, "volume_Å3_per_atom": 12.67, "magnetic_order": "ferromagnetic", "kind_of_order_is_decided_in_this_method": false, "net_moment_μB_per_formula_unit": 3.0, "band_gap_with_spin_orbit_eV": 3.72, "dimensions_of_bonding": 3, "is_polar": true, "nearest_neighbours_Å": {"P–O": 1.51, "Li–O": 1.97, "W–O": 2.1}, "neighbours": {"Li": "4 O at 1.97 to 2.05 Å [LiO₄, with angles of 86 to 168°]", "W": "6 O at 2.10 to 2.16 Å [WO₆ octahedron, angles 79 to 103°]", "P1 and P2": "4 O at 1.51 to 1.62 Å", "O1 and O5": "1 P at 1.51 to 1.52 Å and 1 W at 2.10 Å (P–O–W 130 to 136°)", "O2, O3, O4 and O6": "1 P at 1.52 Å, 1 Li at 1.97 to 2.05 Å and 1 W at 2.12 to 2.16 Å", "O7": "2 P at 1.60 and 1.62 Å (131° apart)"}, "shortest_distances_of_other_pairs_Å": {"Li–W": 3.04}, "lowest_mixture_of_other_formulas": [{"formula": "WP2O7", "space_group": "P2_1", "share_of_atoms": 0.682, "formation_energy_eV_per_atom": -2.334, "structure_is_from": "the Materials Project"}, {"formula": "Li4P2O7", "space_group": "P2_1/c", "share_of_atoms": 0.295, "formation_energy_eV_per_atom": -2.622, "structure_is_from": "the Materials Project"}, {"formula": "W", "share_of_atoms": 0.023}], "energy_above_that_mixture_meV_per_atom": 6}, "notes_on_the_results": {"notes": ["DFT reaches this structure both by itself and after a learned potential has taken the relaxation's first steps. No distortion of lower symmetry was looked for, except any that an order of spins or orbitals brings, so the crystal may be unstable against one.", "Another state ties with parallel spins, which are shown by convention.", "The lowest orders that were compared lie within 1 meV per magnetic atom of each other, so in this method the crystal would order only below about 10 K, if at all, unless other pairs of spins couple more strongly.", "Through its 4 O, Li shares edges with 2 W, and corners with 4 P. Through its 6 O, W shares edges with 2 Li, and corners with 6 P. Through its 4 O, P1 shares corners with 1 Li, 3 W and 1 P (P–O–P 131°). Through its 4 O, P2 shares corners with 3 Li, 3 W and 1 P (P–O–P 131°).", "Another structure of this formula, one from the Materials Project in space group C2, lies 9 meV per atom above the crystal.", "The lowest calculated mixture of competing phases rests on the fitted energy of W, with which that metal's compounds are usually off by 0.1 eV for each of its atoms, and seldom by over 0.3. Alloys and other metal-rich compounds of W are left out in r²SCAN+U, and one of them might lower the mixture.", "The magnetic order is undecided, since the lowest states are too close to rank with confidence.", "The gap depends on the order: in r²SCAN+U and on the same k-points, another state, with opposed spins and no net moment, has a gap that is 0.20 eV wider.", "Occupations of the d shells' natural orbitals, out of 1 for each spin, with U = 3 eV on W: W, majority 0.99 × 2, 0.98, 0.25, 0.24 and minority 0.22 × 2, 0.09, 0.08, 0.07.", "The band gap is indirect, from a point near k = (0.28, 0.04, −0.39) to Γ. Both edges of the gap belong to the majority spin. The least direct gap within one spin lies at Γ. Here k is in the reciprocal axes of the conventional cell."]}, "run_times": {"relaxation_and_ground_state": ["The learned potential PET-MAD, first guess at the structure, which DFT may not use (22 atoms): 15 s on 4 vCPUs (AMD EPYC).", "r²SCAN+U single point, 7 runs (22 atoms): from 17 s (24 k-points, light settings) to 41 s (40 k-points, spin-polarised) on 4 vCPUs (Intel Xeon), summing to 3.6 min.", "r²SCAN+U single point, 14 runs (spin-polarised): from 10 s (44 atoms, 12 k-points, light settings) to 56 s (44 atoms, 72 k-points) on 16 vCPUs, summing to 5.9 min.", "r²SCAN+U relaxation, 2 runs (22 atoms, spin-polarised, 9 steps): 32 s (20 k-points) and 42 s (36 k-points) on 16 vCPUs (Intel Xeon).", "r²SCAN+U single point with band energies, 3 runs (22 atoms, spin-polarised): from 16 s (24 k-points, bands at 18 k-points) to 80 s (144 k-points, bands at 87 k-points) on 16 vCPUs (Intel Xeon), summing to 2.4 min.", "r²SCAN+U+SOC single point with band energies (22 atoms, 24 k-points, bands at 18 k-points): 46 s on 16 vCPUs (Intel Xeon).", "Together these used 3.0 vCPU-hours."]}}